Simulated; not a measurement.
{"material": "Fm-3m BaF₂(111) on Fm-3m Ni(111)", "what": "A dielectric film's permittivity, and the inverse capacitance of its ideal interface, calculated in r²SCAN+rVV10", "check_against_measurements": "The interface capacitance from this method failed its check against measurements, so it is only an ideal, abrupt interface's and shouldn't be taken for a real device's. On six measured capacitors it did worse than guessing, being about 60 m²/F too low for two of amorphous Al₂O₃, for which sapphire stood in, and from 7 too low to 9 too high for the others. The permittivities were far better than guessing, but also missed the bars that were set beforehand: the static one through a few crystals with soft modes, and the electronic one narrowly.", "cell": {"method": "Both lattices are from r²SCAN+rVV10 in VASP, and the electrode is strained to fit the film. This is the pair's smallest fit, whose faces needn't be those that would grow. The learned potential PET-MAD, with D3's dispersion, relaxed 32 placings and chose the endings and how the two lie. The potential has no spin, so it held the electrode rigid, with stand-ins for any Fe or Co. r²SCAN+rVV10 in our DFT code then relaxed the stack to 0.01 eV/Å, within any symmetry that it nearly had, and with the electrode's last 3 Å held where that potential left it. In DFT the electrode started as a ferromagnet. It wasn't searched for unstable modes, and nothing tests whether the two would react.", "film": {"bulk_lattice_lengths_A": [6.155, 6.155, 6.155], "atoms": 18, "thickness_between_outer_atoms_A": 19.4, "plane_at_the_interface_before_relaxing": "1 F"}, "electrode": {"bulk_lattice_lengths_A": [3.469, 3.469, 3.469], "atoms": 15, "thickness_between_outer_atoms_A": 8.0, "plane_at_the_interface_before_relaxing": "3 Ni", "strain_in_the_plane": "+2.4% and +2.4%"}, "shortest_distance_across": "2.11 Å, from the electrode's Ni to the film's F"}, "definitions": "The permittivity is along the film's normal. For a film of thickness t, 1/C per area is t/(ε ε₀) plus this one interface's inverse capacitance, and a capacitor's other interface adds its own. t counts from where the film would begin if all its atoms had the density of its middle, and each Å by which that plane is moved into the film adds 11.29/ε m²/F. A negative value only means that the film acts thinner than t. The added oxide thickness is the same quantity in Å of SiO₂. The electrode's imperfect screening is included. A small part of that, the Fermi level's rise within its bands, was worked out from its levels outside the program. Here t counts from 1.15 Å above the electrode's highest atom. Our DFT code's own output counts t from the input's dielectric_boundary, midway between the two sides, and lacks that small part, so it prints another value.", "with_relaxed_ions": {"method": "r²SCAN+rVV10, on 7×7 k-points with 0.15 eV of Gaussian smearing. A charged sheet over the film draws in 3×10¹² electrons per cm², and the values come from a straight line through the potential's change in the film. The ions relax in its field, at 0 K, with the film free along its normal and in shear but clamped in its plane. Constant forces cancel those that the first relaxation left.", "program": "Our DFT code (PAW, 500 eV)", "known_error": "The permittivity was a median of 4% from measurements at room temperature, on 39 crystals, but four of the five measured above 30 came out 18 to 110% too high. The inverse capacitance failed its check, and in trials on about 40 stacks a thicker film, a tighter relaxation or an electrode's finer k-mesh moved it by up to 0.8 m²/F, but for one that then fell into another structure.", "moment_of_the_cell_bohr_magnetons": 11.7, "errors_from_the_lines_bend_and_any_leak_alone": {"permittivity": 0.02, "inverse_capacitance_m2_per_F": 0.04}, "static_permittivity": 7.39, "inverse_interface_capacitance_m2_per_F": -0.2, "added_oxide_thickness_A": -0.1}, "with_frozen_ions": {"method": "r²SCAN+rVV10, on 7×7 k-points with 0.15 eV of Gaussian smearing. A charged sheet over the film draws in 3×10¹² electrons per cm², and the values come from a straight line through the potential's change in the film. The ions are frozen.", "program": "Our DFT code (PAW, 500 eV)", "known_error": "The permittivity was 5% too high on average, against 36 measured crystals. This inverse capacitance wasn't compared with measurements. A k-mesh twice as fine moved it by up to 0.3 m²/F on ten electrodes. VASP repeated it within 0.5 on five of the six stacks that had a value in both codes.", "moment_of_the_cell_bohr_magnetons": 11.7, "errors_from_the_lines_bend_and_any_leak_alone": {"permittivity": 0.002, "inverse_capacitance_m2_per_F": 0.04}, "electronic_permittivity": 2.3, "inverse_interface_capacitance_m2_per_F": -1.5, "added_oxide_thickness_A": -0.5}, "bulk_crystal": {"method": "The dielectric response of the film's bulk crystal in r²SCAN+rVV10, along the film's normal, at 0 K and in a fixed cell", "program": "our DFT code", "known_error": "Against measurements, the electronic value was 5% too high on average (41 crystals). The static one was a median of 5% off (43), but up to 60% too high where a mode is soft, and over three times too high in rutile.", "pressure_at_this_lattice_GPa": 0.2, "static_permittivity": 7.33, "electronic_permittivity": 2.3}, "structure": {"about": "As relaxed above. The first 18 atoms are the film's.", "cell_in_the_plane_A": [[4.352, 0.0], [-2.176, 3.769]], "symbols": "F Ba F F Ba F F Ba F F Ba F F Ba F F Ba F Ni Ni Ni Ni Ni Ni Ni Ni Ni Ni Ni Ni Ni Ni Ni", "positions_A": "2.17 3.79 35.54; 2.17 1.27 34.74; 0.00 2.53 33.83; 2.17 1.27 32.10; 0.00 2.53 31.19; 0.00 0.02 30.30; 0.00 2.53 28.52; 0.00 0.02 27.62; 2.17 1.27 26.73; 0.00 0.02 24.96; 2.17 1.27 24.06; 0.00 2.53 23.17; 2.17 1.27 21.39; 0.00 2.53 20.50; 0.00 0.02 19.60; 0.00 2.53 17.85; 0.00 0.02 16.95; 2.17 1.27 16.12; 1.45 2.53 6.00; 0.00 0.02 7.95; 2.90 0.02 9.93; 1.46 2.51 11.91; 0.00 0.02 13.78; 1.45 0.02 6.00; 2.17 1.27 7.95; 0.72 1.27 9.93; 1.46 0.04 11.91; 2.17 1.27 14.01; -0.73 1.27 6.00; 0.00 2.53 7.95; -1.46 2.53 9.93; -0.75 1.28 11.91; 0.00 2.53 13.83"}, "run_times": ["structure search with the learned potential PET-MAD and D3 (33 atoms): 82 s on 16 vCPUs (AMD EPYC).", "r²SCAN+rVV10 relaxation of the stack in our DFT code (33 atoms): 111 s on 16 vCPUs (AMD EPYC).", "r²SCAN+rVV10 gating of the stack with frozen ions in our DFT code (33 atoms): 221 s on 16 vCPUs (AMD EPYC).", "r²SCAN+rVV10 gating of the stack with relaxed ions in our DFT code (33 atoms): 467 s on 16 vCPUs (AMD EPYC).", "r²SCAN+rVV10 dielectric response of the bulk crystal in our DFT code (3 atoms): 16 s on 16 vCPUs (AMD EPYC)."]}